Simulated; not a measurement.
{"formula": "V3WRu2", "space_group": "P4/mmm", "property": "Bader charges", "method": {"name": "r²SCAN, with Bader's analysis of the density", "program": "our DFT code", "known_error": "In our tests on over 100 crystals, our DFT code's and VASP's mean charges of an element differed by 0.01 e in the median, and by about 0.3 e at most, in perchlorates, where our DFT code's match a calculation with all the electrons."}, "notes": ["Sites are numbered by element in the order of the structure's list, and are given only where an element's atoms differ by 0.05 e or more.", "A Bader charge is not an oxidation state: in a salt it's usually smaller, and in an alloy it also counts how the atoms share the space.", "Our own script averages the atoms' charges, and gives any maximum of the density on a bond between two like atoms of a non-metal or metalloid to those atoms.", "Electrons between the atoms, as in an electride, count as an atom's unless the density has a maximum there.", "The values leave out spin–orbit coupling.", "The remaining notes are on the crystal's structure and ground state.", "r²SCAN can give a metal moments that are too large, or that the real one lacks, and can choose the wrong order."], "structure": {"cell": {"a": 3.012, "c": 9.084}, "sites": [["V", "1a", 0, 0, 0], ["V", "2g", 0, 0, 0.3332], ["W", "1d", 0.5, 0.5, 0.5], ["Ru", "2h", 0.5, 0.5, 0.1647]], "relaxed_in": "r²SCAN", "starting_structure": "a calculated one from the Alexandria database"}, "values": {"mean_charges_e": {"V": 1.0, "W": -0.7, "Ru": -1.14}, "charges_of_unlike_sites_e": {"V1": 1.12, "V2": 0.93}, "mean_basin_volumes_Å3": {"V": 9.5, "W": 17.8, "Ru": 18.0}}, "ground_state": {"method": "r²SCAN", "program": "our DFT code", "energy_above_hull_meV_per_atom": 29, "magnetic_order": "ferromagnetic"}, "run_times": {"this_property": ["Our DFT code, r²SCAN single point with Bader charges (6 atoms, 1,024 k-points, spin-polarised): 70 s on 4 vCPUs (Intel Xeon)."]}}